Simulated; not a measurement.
{"material": "amorphous SiO₂/largely crystalline HfO₂ with an oxide layer of 75% Rb and 25% Y", "family": "dipole layers between amorphous silica and largely crystalline hafnia", "design": {"dopant": "Rb", "codopant": "Y", "share": 25}, "added_cations_1e14_per_cm2": {"Rb": 5.44, "Y": 1.81}, "method": "Learned potentials made this structure. NEP89 quenched the two films, and PET-MAD relaxed them, and then, with every mass set to 25 u, melted the middle of the stack at 5000 K, held it at 3200 K for 4.5 ps, cooled it to 1400 K in 9 ps and then to 100 K, and relaxed it. r²SCAN at 500 eV (PAW, Γ point, dipole correction) then relaxed it for up to 12 steps, towards 0.12 eV/Å. Atoms tagged 0 stayed where the potentials put them, and those tagged 2 moved as one body. The undoped stacks' and crystalline oxides' values were calculated beforehand in the DFT code, with the same PAW files. A threshold shift is the vacuum step of a blank, which is the same stack with a layer of HfO₂, less this stack's.", "check_against_measurements": "This method missed its check: for six elements, differences between mean shifts were 0.32 V off, where 0.25 was allowed and predicting no change gives 0.44. That supports a large change's direction, and not its size. The other quantities are unchecked. No measured shift was compared for Rb. Measured with Y alone, in other stacks: −0.14 V for 0.1 nm of its oxide, and −0.22 V for 0.7 nm (Zheng et al., IEEE Transactions on Electron Devices, 2022).", "limits": "There is no silicon channel, gate metal or fixed charge, and the layer was put at the interface by hand. The potentials have no explicit long-range electrostatics. PET-MAD's energies favour large dipoles more than r²SCAN's do, so it probably exaggerates differences between layers. The slab's free faces can set its gap. The melt's height is fixed by an assumed volume for each oxide, which the added thickness mostly repeats.", "note": "This is one small glass. Its step scatters from glass to glass by 0.6 to 1.2 V, depending on the layer, so only the mean of many is a prediction. A state's shares are as the DFT code divides it among the atoms, and another division would give other shares.", "zero_of_the_shifts": "The blank only adds HfO₂ to HfO₂, which should shift nothing, yet its vacuum step lies 0.26 ± 0.05 V from that of the stack with no layer, for an unknown cause. So the zero of these shifts is unsure by about that much, and those from the blank were mostly more negative than the measured ones.", "threshold_shift_of_all_cells_V": {"mean": -1.668, "standard_error": 0.107, "cells": 122, "mean_from_the_stack_with_no_layer": -1.406}, "r2SCAN": {"vacuum_step_hafnia_less_silica_eV": 0.564, "slab_gap_eV": 2.907, "highest_filled_state_shares": {"O": 0.93, "Si": 0.0, "Hf": 0.05, "Rb": 0.02, "Y": 0.0}, "lowest_empty_state_shares": {"O": 0.49, "Si": 0.09, "Hf": 0.01, "Rb": 0.15, "Y": 0.26}, "threshold_shift_V": -2.084, "largest_force_left_eV_per_angstrom": 0.996, "dopants": {"Rb": {"effective_coordination_number": 4.95, "oxygen_bond_angstrom": 2.891, "share_of_its_oxygens_on_Si": 0.56, "share_of_its_oxygens_on_Hf": 0.44}, "Y": {"effective_coordination_number": 4.07, "oxygen_bond_angstrom": 2.17, "share_of_its_oxygens_on_Si": 0.67, "share_of_its_oxygens_on_Hf": 0.33}}, "Si_O_Si_bridges": 45, "oxygens_on_one_Si": 6, "O_O_bonds": 0}, "structure_from_the_learned_potentials": {"cell_angstrom": [10.5, 10.5, 30.0], "elements": "O Si O Si O O O Si O O Si Si O O Si Si O Si O Si O O O O O O Si O O Si Si O Si O O O O O O O O O Si O Si Si Si Si O O O O O O O O Si Si O O O O Si Si O O Si O O O O Si O O Hf O Hf O O O O O O O Hf Hf O Hf O O O O O O O O O O O Hf O Hf O O O Hf Hf O Hf O Hf O O O O Hf O O O O O Hf Hf Hf O Hf O Hf O O O O O Hf Hf O Hf Hf Hf O Hf O Hf O O Rb O O Rb Rb Y O Rb Rb O Y Rb O", "tags": "10011010111001110001011000111001110010000001100101111000100010110011111012112111111111122212211122222221211122212221212122211111222121122221112211111111111111", "positions_angstrom": [[6.282, 1.221, 12.7], [8.084, 5.656, 6.893], [2.458, 1.23, 8.089], [2.467, 0.368, 11.823], [3.923, 6.236, 10.255], [4.621, 7.228, 5.798], [2.478, 3.13, 10.1], [8.967, 0.831, 7.477], [3.653, 9.819, 11.51], [5.797, 8.316, 10.833], [2.2, 3.217, 11.671], [7.81, 8.662, 7.094], [7.625, 8.585, 8.727], [8.592, 6.686, 11.019], [2.681, 6.278, 12.043], [6.667, 9.278, 9.858], [8.011, 5.58, 8.521], [2.859, 3.557, 6.06], [8.404, 7.239, 6.566], [8.839, 9.662, 14.845], [5.014, 1.647, 7.536], [9.629, 8.639, 13.594], [0.597, 3.068, 11.984], [6.356, 9.006, 6.462], [0.539, 3.223, 8.257], [4.599, 8.04, 8.261], [7.157, 1.36, 11.34], [9.389, 4.312, 10.352], [8.968, 8.96, 16.22], [5.016, 5.669, 6.212], [3.93, 6.607, 8.687], [7.492, 10.357, 10.798], [1.233, 7.369, 9.463], [2.92, 4.603, 12.11], [9.648, 1.973, 6.528], [4.716, 5.544, 7.79], [1.522, 0.653, 10.522], [10.43, 6.488, 9.245], [6.643, 5.344, 6.128], [5.637, 10.237, 9.051], [2.336, 6.854, 8.445], [2.965, 3.714, 7.671], [6.07, 1.26, 8.682], [8.474, 2.274, 11.688], [4.667, 8.608, 11.979], [10.417, 3.417, 6.739], [4.815, 8.59, 6.732], [10.41, 9.988, 12.928], [9.85, 0.458, 8.772], [9.994, 9.971, 11.359], [9.777, 0.409, 14.141], [5.467, 9.172, 13.256], [1.518, 7.021, 11.057], [3.967, 4.629, 5.465], [7.546, 1.38, 8.035], [0.984, 8.976, 9.337], [5.927, 0.101, 13.877], [3.644, 0.997, 6.947], [3.87, 9.921, 6.517], [9.304, 4.615, 6.508], [2.894, 1.867, 12.321], [1.226, 3.705, 5.756], [9.055, 5.814, 9.76], [9.528, 3.553, 11.783], [8.76, 9.914, 6.689], [3.258, 1.998, 5.7], [0.275, 10.288, 9.925], [7.359, 10.221, 14.558], [6.238, 2.061, 10.136], [9.279, 4.581, 12.997], [1.523, 10.159, 12.984], [2.073, 2.758, 8.624], [8.345, 5.382, 20.1], [3.269, 9.184, 22.713], [8.737, 3.812, 18.842], [8.562, 7.851, 20.879], [1.517, 8.07, 22.999], [1.465, 7.808, 20.802], [1.601, 0.08, 20.402], [3.498, 10.487, 18.586], [8.582, 4.215, 16.988], [5.179, 5.388, 20.183], [4.994, 2.579, 20.827], [3.178, 2.618, 18.837], [3.36, 1.19, 20.335], [3.244, 6.506, 20.382], [6.869, 10.402, 18.779], [10.268, 0.157, 24.102], [8.516, 4.254, 24.528], [5.015, 4.254, 24.535], [4.975, 8.785, 17.038], [8.519, 1.449, 24.477], [1.52, 9.508, 24.525], [5.035, 7.837, 20.862], [5.224, 4.514, 17.131], [0.013, 5.116, 18.81], [10.267, 9.184, 22.712], [8.516, 9.506, 24.528], [5.017, 6.697, 24.478], [3.269, 5.404, 24.104], [10.264, 1.407, 22.517], [3.269, 0.154, 24.104], [1.514, 6.698, 24.47], [8.589, 2.568, 20.797], [1.513, 1.45, 24.474], [10.282, 1.189, 20.363], [10.298, 6.478, 20.366], [10.418, 2.574, 18.816], [6.768, 0.155, 24.104], [3.27, 3.934, 22.713], [8.516, 2.819, 23.002], [8.52, 0.057, 20.705], [6.763, 3.935, 22.714], [3.269, 1.408, 22.522], [5.018, 9.505, 24.531], [1.54, 3.892, 19.406], [6.762, 6.658, 22.522], [5.068, 0.071, 20.56], [6.765, 9.186, 22.712], [1.517, 2.546, 20.914], [10.267, 6.657, 22.517], [8.516, 8.07, 23.001], [6.766, 5.403, 24.106], [1.459, 9.114, 18.932], [3.043, 5.152, 18.817], [8.533, 9.218, 19.222], [3.259, 7.922, 19.0], [5.105, 9.099, 19.057], [1.52, 4.256, 24.527], [3.268, 6.658, 22.52], [5.021, 1.448, 24.48], [6.775, 2.848, 18.897], [8.519, 6.696, 24.472], [4.851, 3.877, 18.87], [6.775, 6.586, 20.466], [10.268, 3.932, 22.712], [5.017, 8.067, 23.003], [1.519, 2.819, 23.0], [10.268, 5.404, 24.101], [10.236, 7.848, 18.875], [6.779, 1.33, 20.344], [10.174, 10.353, 18.781], [5.016, 2.817, 23.004], [6.766, 1.409, 22.52], [1.519, 5.299, 20.846], [6.035, 4.899, 11.067], [4.853, 0.663, 14.893], [3.906, 7.286, 12.536], [10.435, 2.787, 15.612], [3.472, 6.447, 16.377], [10.11, 6.592, 12.603], [1.759, 9.074, 16.948], [6.935, 6.654, 16.442], [0.037, 6.77, 16.462], [6.863, 7.815, 18.899], [3.557, 10.138, 16.459], [6.664, 2.558, 16.032], [1.615, 6.338, 13.338]]}, "structure_after_r2SCAN": {"cell_angstrom": [10.5, 10.5, 30.0], "elements": "O Si O Si O O O Si O O Si Si O O Si Si O Si O Si O O O O O O Si O O Si Si O Si O O O O O O O O O Si O Si Si Si Si O O O O O O O O Si Si O O O O Si Si O O Si O O O O Si O O Hf O Hf O O O O O O O Hf Hf O Hf O O O O O O O O O O O Hf O Hf O O O Hf Hf O Hf O Hf O O O O Hf O O O O O Hf Hf Hf O Hf O Hf O O O O O Hf Hf O Hf Hf Hf O Hf O Hf O O Rb O O Rb Rb Y O Rb Rb O Y Rb O", "tags": "10011010111001110001011000111001110010000001100101111000100010110011111012112111111111122212211122222221211122212221212122211111222121122221112211111111111111", "positions_angstrom": [[6.47, 1.207, 12.6], [8.084, 5.656, 6.893], [2.458, 1.23, 8.089], [2.441, 0.431, 11.777], [3.995, 6.269, 10.242], [4.621, 7.228, 5.798], [2.515, 3.16, 10.085], [8.967, 0.831, 7.477], [3.613, 9.888, 11.396], [5.826, 8.432, 10.942], [2.224, 3.29, 11.658], [7.81, 8.662, 7.094], [7.625, 8.585, 8.727], [8.587, 6.702, 11.022], [2.633, 6.35, 12.112], [6.682, 9.294, 9.861], [8.011, 5.58, 8.521], [2.859, 3.557, 6.06], [8.404, 7.239, 6.566], [8.915, 9.837, 14.831], [5.014, 1.647, 7.536], [9.735, 8.689, 13.717], [0.63, 3.184, 11.948], [6.356, 9.006, 6.462], [0.539, 3.223, 8.257], [4.599, 8.04, 8.261], [7.276, 1.37, 11.231], [9.4, 4.332, 10.297], [9.248, 9.571, 16.316], [5.016, 5.669, 6.212], [3.93, 6.607, 8.687], [7.599, 10.382, 10.669], [1.233, 7.369, 9.47], [2.919, 4.687, 12.107], [9.648, 1.973, 6.528], [4.716, 5.544, 7.79], [1.45, 0.716, 10.508], [10.43, 6.488, 9.245], [6.643, 5.344, 6.128], [5.637, 10.237, 9.051], [2.336, 6.854, 8.445], [2.965, 3.714, 7.671], [6.07, 1.26, 8.682], [8.612, 2.238, 11.541], [4.615, 8.739, 12.006], [10.417, 3.417, 6.739], [4.815, 8.59, 6.732], [10.436, 9.989, 12.89], [9.85, 0.458, 8.772], [10.008, 9.852, 11.34], [9.73, 0.523, 13.944], [5.252, 9.414, 13.32], [1.528, 7.028, 11.053], [3.967, 4.629, 5.465], [7.546, 1.38, 8.035], [0.984, 8.976, 9.337], [6.076, 0.21, 13.835], [3.644, 0.997, 6.947], [3.87, 9.921, 6.517], [9.304, 4.615, 6.508], [2.888, 1.915, 12.297], [1.226, 3.705, 5.756], [9.052, 5.835, 9.762], [9.551, 3.578, 11.726], [8.76, 9.914, 6.689], [3.258, 1.998, 5.7], [0.257, 10.274, 9.922], [7.403, 9.997, 14.424], [6.266, 2.078, 10.108], [9.162, 4.586, 12.913], [1.537, 10.196, 12.942], [2.073, 2.758, 8.624], [8.973, 5.947, 19.855], [3.912, 9.769, 22.489], [9.365, 4.366, 18.612], [9.187, 8.416, 20.645], [2.16, 8.655, 22.774], [2.1, 8.368, 20.582], [2.189, 0.632, 20.26], [4.021, 10.952, 18.48], [9.179, 4.779, 16.77], [5.85, 5.945, 19.883], [5.616, 3.149, 20.588], [3.798, 3.112, 18.599], [3.968, 1.743, 20.155], [3.896, 7.03, 20.162], [7.466, 10.944, 18.551], [10.911, 0.742, 23.877], [9.159, 4.839, 24.303], [5.658, 4.839, 24.31], [5.534, 9.316, 16.856], [9.162, 2.033, 24.252], [2.162, 10.093, 24.301], [5.665, 8.391, 20.627], [5.813, 5.004, 16.876], [0.64, 5.651, 18.613], [10.91, 9.769, 22.488], [9.159, 10.091, 24.303], [5.66, 7.282, 24.253], [3.912, 5.989, 23.879], [10.907, 1.992, 22.292], [3.912, 0.738, 23.88], [2.157, 7.283, 24.246], [9.219, 3.136, 20.573], [2.156, 2.035, 24.25], [10.886, 1.742, 20.177], [10.919, 7.031, 20.159], [11.041, 3.102, 18.608], [7.41, 0.74, 23.879], [3.913, 4.519, 22.488], [9.159, 3.404, 22.777], [9.129, 0.615, 20.443], [7.406, 4.52, 22.49], [3.912, 1.992, 22.297], [5.661, 10.09, 24.306], [2.17, 4.437, 19.192], [7.405, 7.243, 22.297], [5.694, 0.634, 20.341], [7.408, 9.771, 22.487], [2.161, 3.112, 20.691], [10.91, 7.241, 22.293], [9.159, 8.655, 22.777], [7.409, 5.988, 23.881], [2.09, 9.651, 18.816], [3.692, 5.653, 18.615], [9.143, 9.753, 18.955], [3.861, 8.407, 18.758], [5.745, 9.639, 18.865], [2.163, 4.841, 24.303], [3.912, 7.242, 22.296], [5.664, 2.033, 24.255], [7.412, 3.368, 18.651], [9.162, 7.28, 24.247], [5.473, 4.379, 18.63], [7.418, 7.141, 20.252], [10.911, 4.517, 22.488], [5.66, 8.652, 22.778], [2.162, 3.403, 22.776], [10.911, 5.989, 23.876], [10.856, 8.385, 18.666], [7.404, 1.882, 20.117], [10.807, 10.902, 18.578], [5.659, 3.402, 22.78], [7.409, 1.994, 22.295], [2.16, 5.86, 20.617], [6.035, 4.909, 11.146], [5.262, 1.098, 14.809], [3.853, 7.399, 12.526], [10.993, 1.781, 16.217], [3.976, 6.967, 16.241], [10.041, 6.573, 12.679], [2.224, 9.677, 16.768], [7.409, 7.067, 16.305], [0.536, 7.181, 16.298], [7.485, 8.355, 18.665], [4.06, 10.653, 16.381], [7.295, 3.147, 15.659], [1.565, 6.403, 13.368]]}, "run_times": ["melt and quench of 2 cells with the learned potential PET-MAD, 64 runs (158 atoms): 3,027 to 5,849 s each on 4 vCPUs (AMD EPYC).", "r²SCAN relaxation, 123 runs (158 atoms): 144 to 1,060 s each on 16 vCPUs (AMD EPYC, Intel Xeon).", "HSE06 single point, 4 runs (158 atoms): 428 to 952 s each on 16 vCPUs (AMD EPYC, Intel Xeon)."]}